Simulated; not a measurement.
{"formula": "Lu2CoAl3", "space_group": "P6_3/mmc", "property": "surface energy and work function", "of": {"face": "(1 0 -1 1)", "terminations": ["half a plane of Lu, with Al at 0.13 Å beneath it as cut", "half a plane of Lu, with Lu at 0.68 Å and 2 Al at 1.24 Å beneath it as cut"]}, "method": {"name": "r²SCAN on a slab", "program": "dft", "known_error": "In our r²SCAN tests on four faces of Fe and Ni, work functions were 0.25 to 1.0 eV too low, and Fe's mean surface energy matched measurement; other magnets' are untested."}, "notes": ["The slab was started in the crystal's magnetic order, and no other was tried at the face.", "The surface stress is rough: in our test on one face of a metal, it went from 0.8 to 1.9 N/m with the mesh and the thickness.", "The moments are sizes, for each element's outermost atoms, however deep those lie. Each is within a sphere whose radius is about 0.4 of its atom's shortest bond, so a change in that bond at the face changes the value by that alone.", "The cut leaves half of one plane on each side, and a face that ends in a whole plane can have very different values.", "The cut breaks 25.9 Lu–Al (3.05 to 3.15 Å), 10.6 Lu–Co (3.14 to 3.15 Å), 7.7 Al–Al (2.63 to 2.73 Å), 7.7 Lu–Lu (3.25 to 3.27 Å) and 5.8 Co–Al (2.61 to 2.62 Å) bonds per nm², for the two new faces together.", "The slab's two sides differ, so its energy and stress are their means, and any pair of numbers is in the order of the terminations.", "The slab is bare and stoichiometric. A learned potential (PET-OMat) chose its cut and starting positions, from which r²SCAN relaxed it, with its middle held. A reconstruction may have been missed, and no other thickness was tried.", "The remaining notes are on the crystal's structure and ground state.", "r²SCAN can give a metal moments that are too large, or that the real one lacks, and can choose the wrong order."], "caution": "The crystal's structure or ground state is in some doubt; see the notes after the results.", "structure": {"cell": {"a": 5.376, "c": 8.494}, "sites": [["Lu", "4f", "1/3", "2/3", 0.0576], ["Co", "2a", 0, 0, 0], ["Al", "6h", 0.8361, 0.6722, 0.25]], "relaxed_in": "r²SCAN", "starting_structure": "a calculated one from the Materials Project", "slab": {"atoms": 72, "thickness_A": 12.2, "surface_cell": {"a": 10.05, "b": 10.76, "gamma": 74.6}}}, "values": {"mean_surface_energy_J_per_m2": 1.67, "work_function_eV": [4.06, 3.05], "mean_tensile_surface_stress_averaged_over_directions_N_per_m": 1.6, "outer_atoms_move_out_from_slab_middle_A": [{"Lu": -0.18}, {"Lu": -0.2}], "moment_within_spheres_of_topmost_atoms_μB": [{"Co": 1.21}, {"Co": 0.98}], "their_moment_within_spheres_in_the_crystal_μB": [{"Co": 1.11}, {"Co": 1.11}]}, "ground_state": {"method": "r²SCAN", "program": "dft", "energy_above_hull_meV_per_atom": 0, "magnetic_order": "antiferromagnetic"}, "notes_on_the_results": {"notes": ["Another cut of this face gives 1.69 J/m², as the mean of its two sides.", "Another cut of this face gives 1.66 J/m², as the mean of its two sides.", "Another cut of this face gives 1.68 J/m².", "The remaining notes are on the crystal's structure and ground state.", "Learned potentials relaxed some other structures of this formula and put them higher, and DFT didn't calculate them, so one may still be lower.", "A non-collinear magnetic order, of which none was calculated, is likely to be lower.", "In its magnetic order, a distortion strains the crystal by up to 0.2%, which is averaged out in the structure that is given."]}, "run_times": {"this_property": ["The learned potential PET-OMat, first guess at the structure, which DFT may not use (24 atoms): 9 s on 4 vCPUs (AMD EPYC).", "The learned potential PET-OMat, screening and relaxations of candidate slabs, 3 runs (at most 96 atoms): from 78 s (1 face) to 2.9 min (8 faces) on 16 vCPUs, summing to 5.8 min.", "r²SCAN relaxation in a fixed cell, 7 runs (spin-polarised, cell with vacuum): from 2.8 min (48 atoms, 35 k-points, 5 steps) to 15 min (72 atoms, 16 k-points, 6 steps) on 16 vCPUs (AMD EPYC), summing to 66 min.", "r²SCAN relaxation in a fixed cell (96 atoms, 16 k-points, spin-polarised, cell with vacuum, 5 steps): 11 min on 32 vCPUs (AMD EPYC).", "r²SCAN single point, 11 runs (spin-polarised): from 54 s (24 atoms, 539 k-points) to 19 min (72 atoms, 36 k-points, cell with vacuum) on 16 vCPUs (AMD EPYC), summing to 85 min.", "r²SCAN single point (96 atoms, 36 k-points, spin-polarised, cell with vacuum): 13 min on 32 vCPUs (AMD EPYC).", "Together these used 55 vCPU-hours.", "These runs were for 8 cuts of its faces together."]}}